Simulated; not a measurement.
{"material": "Rh(001) on PdCoO₂(01−12) (delafossite structure)", "family": "metal films on metallic oxides", "design": {"metal": "Rh(001)", "substrate": "PdCoO2(01-12)"}, "interface": "Rh(001) on PdCoO₂(01−12) (delafossite structure)", "metal_structure": "fcc", "model": "A clean film on a clean face, at 0 K. It is strained to a common cell with at least six of its atoms to a layer, and never to a smaller one or a multiple of that, even where the two lattices match, so it usually meets the face at many different sites. The work of adhesion is the work to part them, or twice the metal's surface energy if that is less. The contact angle follows from it by the Young–Dupré equation.", "method": "r²SCAN+rVV10 with PAW at 450 eV, in the DFT code. The learned potential PET-MAD searched for the face's reconstruction and the film's placing, and DFT relaxed the lowest that it found, with the ceramic's lower half held and the film's outer layers rigid. There is no dipole correction. Each material's crystal and surface energy, and an insulator's band edges, were calculated once beforehand, and aren't among this design's timed runs.", "check_against_measurements": {"summary": "No measurement of wetting was found for these crystals, so the values are unchecked. On insulating oxides and halides, the same method's changes were 0.73 J/m² off, against 0.84 for predicting none.", "properties": {}}, "known_limit": "There is no Hubbard U, and no spin unless the metal is a magnet, so the oxide's metal ions at the cut face may be poorly described.", "work_of_adhesion_J_per_m2": 2.87, "work_to_part_J_per_m2": 2.87, "work_to_part_before_sides_relax_J_per_m2": 3.1, "work_to_part_by_PET_MAD_J_per_m2": 2.28, "given_back_as_sides_relax_J_per_m2": {"film": 0.05, "ceramic": 0.18}, "contact_angle_degrees": 94, "metal_surface_energy_J_per_m2": 3.08, "ceramic_surface_energy_mean_of_both_faces_J_per_m2": 1.72, "first_layer_above_highest_ceramic_atom_angstrom": 1.76, "first_layer_to_nearest_ceramic_atom": {"Rh–O": {"least_angstrom": 1.96, "mean_angstrom": 2.56, "film_atoms": 12, "film_atoms_near_the_least": 5, "near_means_within_angstrom": 0.35}, "Rh–Co": {"least_angstrom": 2.55, "mean_angstrom": 3.02, "film_atoms": 12, "film_atoms_near_the_least": 5, "near_means_within_angstrom": 0.35}, "Rh–Pd": {"least_angstrom": 2.63, "mean_angstrom": 3.06, "film_atoms": 12, "film_atoms_near_the_least": 7, "near_means_within_angstrom": 0.35}}, "in_the_top_angstrom_of_a_cell_of_the_bare_face": "2 O, 1 Co and 1 Pd", "area_angstrom2": 86.2, "film_principal_strains": [0.0496, -0.0463], "angle_as_laid_between_film_shortest_in_plane_bond_and_face_shortest_repeat_degrees": 23.5, "k_mesh": [4, 2, 1], "crystals": ["PdCoO₂ is indexed in R-3m, with a = 2.814 Å, c = 17.721 Å, as DFT relaxed it. It started from the Materials Project's entry mp-18919, which PET-MAD relaxed first."], "structure_relaxed_by_PET_MAD": {"cell_angstrom": [[0.0, 6.126, 0.0], [-14.068, 0.0, 0.0], [0.0, 0.0, 26.593]], "elements": ["O", "O", "O", "O", "O", "Co", "Co", "Co", "Co", "Co", "Pd", "Pd", "Pd", "Pd", "Pd", "O", "O", "O", "O", "O", "O", "O", "O", "O", "O", "Co", "Co", "Co", "Co", "Co", "Pd", "Pd", "Pd", "Pd", "Pd", "O", "O", "O", "O", "O", "O", "O", "O", "O", "O", "Co", "Co", "Co", "Co", "Co", "Pd", "Pd", "Pd", "Pd", "Pd", "O", "O", "O", "O", "O", "O", "O", "O", "O", "O", "Co", "Co", "Co", "Co", "Co", "Pd", "Pd", "Pd", "Pd", "Pd", "O", "O", "O", "O", "O", "Rh", "Rh", "Rh", "Rh", "Rh", "Rh", "Rh", "Rh", "Rh", "Rh", "Rh", "Rh", "Rh", "Rh", "Rh", "Rh", "Rh", "Rh", "Rh", "Rh", "Rh", "Rh", "Rh", "Rh", "Rh", "Rh", "Rh", "Rh", "Rh", "Rh", "Rh", "Rh", "Rh", "Rh", "Rh", "Rh", "Rh", "Rh", "Rh", "Rh", "Rh", "Rh", "Rh", "Rh", "Rh", "Rh", "Rh", "Rh"], "positions_angstrom": [[-11.255, 3.186, 5.5], [-8.441, 3.186, 5.5], [-5.628, 3.186, 5.5], [-2.814, 3.186, 5.5], [-0.0, 3.186, 5.5], [-9.848, 4.24, 6.032], [-7.035, 4.24, 6.032], [-4.221, 4.24, 6.032], [-1.407, 4.24, 6.032], [-12.662, 4.24, 6.032], [-11.256, 1.305, 6.061], [-8.442, 1.305, 6.061], [-5.628, 1.305, 6.061], [-2.814, 1.305, 6.061], [-0.001, 1.305, 6.061], [-11.255, 5.458, 6.496], [-8.441, 5.458, 6.496], [-5.628, 5.458, 6.496], [-2.814, 5.458, 6.496], [-0.0, 5.458, 6.496], [-9.848, 3.857, 7.834], [-7.034, 3.857, 7.834], [-4.221, 3.857, 7.834], [-1.407, 3.857, 7.834], [-12.662, 3.857, 7.834], [-11.255, 5.002, 8.335], [-8.441, 5.002, 8.335], [-5.628, 5.002, 8.335], [-2.814, 5.002, 8.335], [-0.0, 5.002, 8.335], [-9.848, 1.936, 8.358], [-7.035, 1.936, 8.358], [-4.221, 1.936, 8.358], [-1.407, 1.936, 8.358], [-12.662, 1.936, 8.358], [-9.848, 0.016, 8.875], [-7.034, 0.016, 8.875], [-4.221, 0.016, 8.875], [-1.407, 0.016, 8.875], [-12.662, 0.016, 8.875], [-11.251, 4.528, 10.176], [-8.444, 4.533, 10.176], [-5.629, 4.523, 10.177], [-2.815, 4.519, 10.174], [0.002, 4.523, 10.172], [-9.85, 5.671, 10.716], [-7.04, 5.665, 10.713], [-4.219, 5.655, 10.713], [-1.412, 5.654, 10.71], [-12.661, 5.661, 10.709], [-11.249, 2.602, 10.708], [-8.444, 2.607, 10.704], [-5.616, 2.596, 10.707], [-2.814, 2.593, 10.713], [0.002, 2.595, 10.695], [-11.257, 0.679, 11.253], [-8.446, 0.686, 11.243], [-5.622, 0.665, 11.246], [-2.812, 0.67, 11.255], [-0.005, 0.668, 11.231], [-9.849, 5.207, 12.564], [-7.06, 5.186, 12.558], [-4.22, 5.171, 12.557], [-1.413, 5.157, 12.552], [-12.666, 5.178, 12.551], [-11.273, 0.182, 13.114], [-8.458, 0.217, 13.115], [-5.646, 0.185, 13.09], [-2.819, 0.156, 13.125], [-0.024, 0.188, 13.075], [-9.838, 3.285, 13.075], [-7.01, 3.256, 13.044], [-4.19, 3.261, 13.106], [-1.375, 3.221, 13.062], [-12.639, 3.264, 13.063], [-9.885, 1.345, 13.619], [-7.03, 1.321, 13.556], [-4.23, 1.302, 13.568], [-1.422, 1.263, 13.686], [-12.691, 1.316, 13.528], [-12.737, 7.219, 15.487], [-11.558, 4.67, 15.33], [-10.359, 8.194, 15.474], [-15.093, 6.167, 15.401], [-13.935, 9.803, 15.42], [-18.591, 7.711, 15.509], [-17.45, 5.181, 15.414], [-16.306, 8.843, 15.513], [-20.951, 6.674, 15.399], [-19.774, 4.126, 15.359], [-23.297, 5.648, 15.493], [-22.181, 9.393, 15.457], [-12.168, 9.012, 17.294], [-11.004, 6.435, 17.32], [-9.838, 3.884, 17.319], [-14.521, 8.0, 17.305], [-13.338, 5.422, 17.285], [-18.041, 9.518, 17.323], [-16.862, 6.957, 17.328], [-15.7, 4.461, 17.294], [-20.388, 8.517, 17.291], [-19.214, 5.932, 17.3], [-22.716, 7.475, 17.322], [-21.552, 4.948, 17.307], [-12.77, 7.22, 19.199], [-11.598, 4.667, 19.199], [-10.425, 8.241, 19.199], [-15.115, 6.199, 19.199], [-13.942, 9.772, 19.199], [-18.632, 7.73, 19.199], [-17.459, 5.178, 19.199], [-16.287, 8.751, 19.199], [-20.976, 6.709, 19.199], [-19.804, 4.157, 19.199], [-23.321, 5.688, 19.199], [-22.149, 9.262, 19.199], [-12.184, 9.006, 21.093], [-11.011, 6.454, 21.093], [-9.839, 3.901, 21.093], [-14.528, 7.986, 21.093], [-13.356, 5.433, 21.093], [-18.046, 9.517, 21.093], [-16.873, 6.964, 21.093], [-15.701, 4.412, 21.093], [-20.39, 8.496, 21.093], [-19.218, 5.943, 21.093], [-22.735, 7.475, 21.093], [-21.563, 4.922, 21.093]]}, "structure_relaxed_by_DFT": {"cell_angstrom": [[0.0, 6.126, 0.0], [-14.068, 0.0, 0.0], [0.0, 0.0, 26.593]], "elements": ["O", "O", "O", "O", "O", "Co", "Co", "Co", "Co", "Co", "Pd", "Pd", "Pd", "Pd", "Pd", "O", "O", "O", "O", "O", "O", "O", "O", "O", "O", "Co", "Co", "Co", "Co", "Co", "Pd", "Pd", "Pd", "Pd", "Pd", "O", "O", "O", "O", "O", "O", "O", "O", "O", "O", "Co", "Co", "Co", "Co", "Co", "Pd", "Pd", "Pd", "Pd", "Pd", "O", "O", "O", "O", "O", "O", "O", "O", "O", "O", "Co", "Co", "Co", "Co", "Co", "Pd", "Pd", "Pd", "Pd", "Pd", "O", "O", "O", "O", "O", "Rh", "Rh", "Rh", "Rh", "Rh", "Rh", "Rh", "Rh", "Rh", "Rh", "Rh", "Rh", "Rh", "Rh", "Rh", "Rh", "Rh", "Rh", "Rh", "Rh", "Rh", "Rh", "Rh", "Rh", "Rh", "Rh", "Rh", "Rh", "Rh", "Rh", "Rh", "Rh", "Rh", "Rh", "Rh", "Rh", "Rh", "Rh", "Rh", "Rh", "Rh", "Rh", "Rh", "Rh", "Rh", "Rh", "Rh", "Rh"], "positions_angstrom": [[-11.255, 3.186, 5.5], [-8.441, 3.186, 5.5], [-5.628, 3.186, 5.5], [-2.814, 3.186, 5.5], [-0.0, 3.186, 5.5], [-9.848, 4.24, 6.032], [-7.035, 4.24, 6.032], [-4.221, 4.24, 6.032], [-1.407, 4.24, 6.032], [-12.662, 4.24, 6.032], [-11.256, 1.305, 6.061], [-8.442, 1.305, 6.061], [-5.628, 1.305, 6.061], [-2.814, 1.305, 6.061], [-0.001, 1.305, 6.061], [-11.255, 5.458, 6.496], [-8.441, 5.458, 6.496], [-5.628, 5.458, 6.496], [-2.814, 5.458, 6.496], [-0.0, 5.458, 6.496], [-9.848, 3.857, 7.834], [-7.034, 3.857, 7.834], [-4.221, 3.857, 7.834], [-1.407, 3.857, 7.834], [-12.662, 3.857, 7.834], [-11.255, 5.002, 8.335], [-8.441, 5.002, 8.335], [-5.628, 5.002, 8.335], [-2.814, 5.002, 8.335], [-0.0, 5.002, 8.335], [-9.848, 1.936, 8.358], [-7.035, 1.936, 8.358], [-4.221, 1.936, 8.358], [-1.407, 1.936, 8.358], [-12.662, 1.936, 8.358], [-9.848, 0.016, 8.875], [-7.034, 0.016, 8.875], [-4.221, 0.016, 8.875], [-1.407, 0.016, 8.875], [-12.662, 0.016, 8.875], [-11.25, 4.518, 10.171], [-8.444, 4.522, 10.172], [-5.631, 4.511, 10.172], [-2.816, 4.504, 10.171], [0.002, 4.507, 10.168], [-9.848, 5.666, 10.705], [-7.04, 5.657, 10.704], [-4.219, 5.646, 10.704], [-1.411, 5.641, 10.703], [-12.66, 5.651, 10.696], [-11.253, 2.592, 10.691], [-8.44, 2.595, 10.689], [-5.624, 2.585, 10.698], [-2.814, 2.574, 10.696], [0.002, 2.578, 10.684], [-11.257, 0.674, 11.226], [-8.442, 0.681, 11.221], [-5.624, 0.659, 11.226], [-2.811, 0.657, 11.236], [-0.003, 0.656, 11.21], [-9.85, 5.188, 12.534], [-7.065, 5.168, 12.531], [-4.229, 5.145, 12.528], [-1.41, 5.122, 12.526], [-12.66, 5.163, 12.516], [-11.273, 0.167, 13.084], [-8.464, 0.194, 13.099], [-5.649, 0.161, 13.065], [-2.825, 0.12, 13.107], [-0.017, 0.162, 13.048], [-9.84, 3.253, 13.007], [-7.014, 3.235, 13.018], [-4.196, 3.226, 13.034], [-1.364, 3.169, 13.016], [-12.635, 3.25, 13.014], [-9.891, 1.336, 13.586], [-7.027, 1.3, 13.55], [-4.229, 1.284, 13.536], [-1.416, 1.224, 13.646], [-12.684, 1.309, 13.506], [-12.736, 7.225, 15.452], [-11.582, 4.712, 15.325], [-10.371, 8.224, 15.428], [-15.099, 6.191, 15.382], [-13.928, 9.8, 15.368], [-18.592, 7.732, 15.462], [-17.456, 5.215, 15.412], [-16.326, 8.889, 15.452], [-20.952, 6.696, 15.401], [-19.771, 4.166, 15.314], [-23.29, 5.636, 15.433], [-22.163, 9.365, 15.426], [-12.166, 9.026, 17.255], [-10.992, 6.443, 17.276], [-9.821, 3.888, 17.273], [-14.516, 8.018, 17.256], [-13.339, 5.436, 17.254], [-18.04, 9.528, 17.279], [-16.858, 6.978, 17.296], [-15.696, 4.472, 17.266], [-20.381, 8.534, 17.25], [-19.207, 5.946, 17.277], [-22.707, 7.478, 17.284], [-21.554, 4.959, 17.266], [-12.762, 7.23, 19.16], [-11.59, 4.678, 19.16], [-10.417, 8.252, 19.16], [-15.107, 6.209, 19.16], [-13.934, 9.783, 19.16], [-18.624, 7.741, 19.16], [-17.452, 5.188, 19.16], [-16.279, 8.762, 19.16], [-20.969, 6.72, 19.16], [-19.796, 4.167, 19.16], [-23.314, 5.699, 19.16], [-22.141, 9.272, 19.16], [-12.176, 9.017, 21.054], [-11.004, 6.465, 21.054], [-9.831, 3.912, 21.054], [-14.521, 7.996, 21.054], [-13.348, 5.444, 21.054], [-18.038, 9.528, 21.054], [-16.865, 6.975, 21.054], [-15.693, 4.422, 21.054], [-20.383, 8.507, 21.054], [-19.21, 5.954, 21.054], [-22.727, 7.486, 21.054], [-21.555, 4.933, 21.054]]}, "run_times": ["search of a film's placings with PET-MAD (128 atoms): 48 s on 16 vCPUs (Intel Xeon).", "r²SCAN+rVV10 relaxation of a slab, 5 runs (48 to 128 atoms): 39 to 360 s each on 16 vCPUs (AMD EPYC, Intel Xeon)."]}